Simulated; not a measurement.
{"series": "The ions of Ru(allyl)₂₋ₙIₙ, in the gas", "what_changes": "the number of allyl ligands that I replaces, n", "about": "These values are gathered from the members' own records, and the series may have further members that aren't given here. A pair of members is compared in the methods that have both. The methods disagree on it if two put it in opposite orders, each by more than any stated margin, and it's otherwise too close to tell if one is within that margin. Signs are counted likewise. A percentage is null where the mean size is within the margin. Agreement between methods doesn't show that they're right.", "quantities": [{"quantity": "the vertical ionisation energy, in eV", "methods_and_checks": ["Single points in PySCF, in a triple-zeta basis with diffuse functions (quadruple zeta for CCSD(T)), on ωB97X-D3(BJ) structures, with a shared spin–orbit shift and, unless the value is vertical, zero-point energy. A member may never have been made. The check that follows covers only the members that are marked as within it. On 24 measured vertical ionisation energies of transition metals' compounds (d⁰ and d¹⁰ halides and oxides, metallocenes and two carbonyls), ωB97M-V is off by a mean of 0.22 eV (2.3%), which passes the limit of 5% that was set beforehand, as do its trends."], "members": [{"member": "Ru(allyl)2", "note": "The triplet of Ru(allyl)2 lies too close to its singlet to be sure of its spin.", "ωB97M-V": 6.97, "PBE0-D3(BJ)": 6.92, "r²SCAN-D4": 6.95, "B2GP-PLYP-D3(BJ)": 7.08, "CCSD(T)": 7.12}, {"member": "Ru(allyl)I", "ωB97M-V": 8.06, "PBE0-D3(BJ)": 7.87, "r²SCAN-D4": 7.73, "B2GP-PLYP-D3(BJ)": 8.07, "CCSD(T)": 7.98}, {"member": "RuI2", "note": "ωB97M-V is 0.38 eV from CCSD(T) for this value, so the main value is unsure.", "ωB97M-V": 9.29, "PBE0-D3(BJ)": 8.84, "r²SCAN-D4": 8.64, "B2GP-PLYP-D3(BJ)": 8.76, "CCSD(T)": 8.91}], "agreement": {"margin": 0.05, "all methods": {"on_each_member's_sign": {"agree": 3, "disagree": 0}, "on_each_pair's_order": {"agree": 3, "disagree": 0}}, "PBE0-D3(BJ) against ωB97M-V": {"on_each_member's_sign": {"agree": 3, "disagree": 0}, "on_each_pair's_order": {"agree": 3, "disagree": 0}, "mean_difference": -0.23, "mean_absolute_difference_as_percent_of_the_mean_size": 2.8, "mean_absolute_difference_in_changes_between_members_as_percent_of_their_mean_size": 17.2}, "r²SCAN-D4 against ωB97M-V": {"on_each_member's_sign": {"agree": 3, "disagree": 0}, "on_each_pair's_order": {"agree": 3, "disagree": 0}, "mean_difference": -0.333, "mean_absolute_difference_as_percent_of_the_mean_size": 4.1, "mean_absolute_difference_in_changes_between_members_as_percent_of_their_mean_size": 27.2}, "B2GP-PLYP-D3(BJ) against ωB97M-V": {"on_each_member's_sign": {"agree": 3, "disagree": 0}, "on_each_pair's_order": {"agree": 3, "disagree": 0}, "mean_difference": -0.137, "mean_absolute_difference_as_percent_of_the_mean_size": 2.7, "mean_absolute_difference_in_changes_between_members_as_percent_of_their_mean_size": 27.6}, "CCSD(T) against ωB97M-V": {"on_each_member's_sign": {"agree": 3, "disagree": 0}, "on_each_pair's_order": {"agree": 3, "disagree": 0}, "mean_difference": -0.103, "mean_absolute_difference_as_percent_of_the_mean_size": 2.5, "mean_absolute_difference_in_changes_between_members_as_percent_of_their_mean_size": 22.8}}}, {"quantity": "the adiabatic ionisation energy, in eV", "methods_and_checks": ["Single points in PySCF, in a triple-zeta basis with diffuse functions (quadruple zeta for CCSD(T)), on ωB97X-D3(BJ) structures, with a shared spin–orbit shift and, unless the value is vertical, zero-point energy. A member may never have been made. Each ion has the lowest form that any start reached. Other isomers weren't searched for, and may lie lower. The check that follows covers only the members that are marked as within it. On 23 measured adiabatic ionisation energies of transition metals' compounds (small oxides, carbonyls, Cp compounds and three monofluorides), ωB97M-V is off by a mean of 0.22 eV (2.9%), which passes the limit of 5% that was set beforehand, as do its trends."], "members": [{"member": "Ru(allyl)2", "note": "The triplet of Ru(allyl)2 lies too close to its singlet to be sure of its spin.", "ωB97M-V": 6.47, "PBE0-D3(BJ)": 6.48, "r²SCAN-D4": 6.52, "B2GP-PLYP-D3(BJ)": 6.61, "CCSD(T)": 6.65}, {"member": "Ru(allyl)I", "note": "The methods disagree on the spin of Ru(allyl)I⁺: the quartet is lower in PBE0-D3(BJ) and r²SCAN-D4, by up to 0.13 eV. The relaxed Ru(allyl)I⁺ is taken as the doublet in every method.", "ωB97M-V": 7.83, "PBE0-D3(BJ)": 7.79, "r²SCAN-D4": 7.7, "B2GP-PLYP-D3(BJ)": 7.65, "CCSD(T)": 7.74}, {"member": "RuI2", "note": "The methods disagree on the spin of RuI2⁺: the quartet is lower in ωB97M-V, by up to 0.16 eV. The relaxed RuI2⁺ is taken as the sextet in every method.", "ωB97M-V": 9.08, "PBE0-D3(BJ)": 8.73, "r²SCAN-D4": 8.5, "B2GP-PLYP-D3(BJ)": 8.59, "CCSD(T)": 8.74}], "agreement": {"margin": 0.05, "all methods": {"on_each_member's_sign": {"agree": 3, "disagree": 0}, "on_each_pair's_order": {"agree": 3, "disagree": 0}}, "PBE0-D3(BJ) against ωB97M-V": {"on_each_member's_sign": {"agree": 3, "disagree": 0}, "on_each_pair's_order": {"agree": 3, "disagree": 0}, "mean_difference": -0.127, "mean_absolute_difference_as_percent_of_the_mean_size": 1.7, "mean_absolute_difference_in_changes_between_members_as_percent_of_their_mean_size": 13.8}, "r²SCAN-D4 against ωB97M-V": {"on_each_member's_sign": {"agree": 3, "disagree": 0}, "on_each_pair's_order": {"agree": 3, "disagree": 0}, "mean_difference": -0.22, "mean_absolute_difference_as_percent_of_the_mean_size": 3.3, "mean_absolute_difference_in_changes_between_members_as_percent_of_their_mean_size": 24.1}, "B2GP-PLYP-D3(BJ) against ωB97M-V": {"on_each_member's_sign": {"agree": 3, "disagree": 0}, "on_each_pair's_order": {"agree": 3, "disagree": 0}, "mean_difference": -0.177, "mean_absolute_difference_as_percent_of_the_mean_size": 3.5, "mean_absolute_difference_in_changes_between_members_as_percent_of_their_mean_size": 24.1}, "CCSD(T) against ωB97M-V": {"on_each_member's_sign": {"agree": 3, "disagree": 0}, "on_each_pair's_order": {"agree": 3, "disagree": 0}, "mean_difference": -0.0833, "mean_absolute_difference_as_percent_of_the_mean_size": 2.6, "mean_absolute_difference_in_changes_between_members_as_percent_of_their_mean_size": 19.9}}}, {"quantity": "the adiabatic electron affinity, in eV", "methods_and_checks": ["Single points in PySCF, in a triple-zeta basis with diffuse functions (quadruple zeta for CCSD(T)), on ωB97X-D3(BJ) structures, with a shared spin–orbit shift and, unless the value is vertical, zero-point energy. A member may never have been made. Each ion has the lowest form that any start reached. Other isomers weren't searched for, and may lie lower. The check that follows covers only the members that are marked as within it. On 36 measured adiabatic electron affinities of transition metals' compounds (mostly oxides and carbonyls, with only two halides), ωB97M-V is off by a mean of 0.20 eV (9.8%), which passes the limit of 12% that was set beforehand, as do its trends."], "members": [{"member": "Ru(allyl)2", "note": "The triplet of Ru(allyl)2 lies too close to its singlet to be sure of its spin.", "ωB97M-V": 1.12, "PBE0-D3(BJ)": 1.1, "r²SCAN-D4": 1.15, "B2GP-PLYP-D3(BJ)": 1.17, "CCSD(T)": 1.17}, {"member": "Ru(allyl)I", "ωB97M-V": 1.93, "PBE0-D3(BJ)": 1.8, "r²SCAN-D4": 1.78, "B2GP-PLYP-D3(BJ)": 2.0, "CCSD(T)": 1.99}, {"member": "RuI2", "ωB97M-V": 3.15, "PBE0-D3(BJ)": 2.8, "r²SCAN-D4": 2.73, "B2GP-PLYP-D3(BJ)": 2.98, "CCSD(T)": 2.98}], "agreement": {"margin": 0.05, "all methods": {"on_each_member's_sign": {"agree": 3, "disagree": 0}, "on_each_pair's_order": {"agree": 3, "disagree": 0}}, "PBE0-D3(BJ) against ωB97M-V": {"on_each_member's_sign": {"agree": 3, "disagree": 0}, "on_each_pair's_order": {"agree": 3, "disagree": 0}, "mean_difference": -0.167, "mean_absolute_difference_as_percent_of_the_mean_size": 8.1, "mean_absolute_difference_in_changes_between_members_as_percent_of_their_mean_size": 16.3}, "r²SCAN-D4 against ωB97M-V": {"on_each_member's_sign": {"agree": 3, "disagree": 0}, "on_each_pair's_order": {"agree": 3, "disagree": 0}, "mean_difference": -0.18, "mean_absolute_difference_as_percent_of_the_mean_size": 9.7, "mean_absolute_difference_in_changes_between_members_as_percent_of_their_mean_size": 22.2}, "B2GP-PLYP-D3(BJ) against ωB97M-V": {"on_each_member's_sign": {"agree": 3, "disagree": 0}, "on_each_pair's_order": {"agree": 3, "disagree": 0}, "mean_difference": -0.0167, "mean_absolute_difference_as_percent_of_the_mean_size": 4.7, "mean_absolute_difference_in_changes_between_members_as_percent_of_their_mean_size": 11.8}, "CCSD(T) against ωB97M-V": {"on_each_member's_sign": {"agree": 3, "disagree": 0}, "on_each_pair's_order": {"agree": 3, "disagree": 0}, "mean_difference": -0.02, "mean_absolute_difference_as_percent_of_the_mean_size": 4.5, "mean_absolute_difference_in_changes_between_members_as_percent_of_their_mean_size": 11.3}}}, {"quantity": "the peak of the total cross section for ionisation by electrons, in Å²", "methods_and_checks": ["The binary-encounter-Bethe (BEB) model, on PySCF's Hartree–Fock orbitals with its threshold moved to DFT's ionisation energy, or on G₀W₀'s levels from ωB97X-D3(BJ). Both have core potentials beyond Ne. On 1 measured peak cross section of a transition metal's compound, BEB on Hartree–Fock's levels is off by 0.30 Å² (2.0%), but that is too few to judge."], "members": [{"member": "Ru(allyl)2", "note": "The triplet of Ru(allyl)2 lies too close to its singlet to be sure of its spin.", "BEB on Hartree–Fock's levels": 21.5, "BEB on G₀W₀'s levels": 25.0}, {"member": "Ru(allyl)I", "BEB on Hartree–Fock's levels": 17.6, "BEB on G₀W₀'s levels": 20.2}, {"member": "RuI2", "BEB on Hartree–Fock's levels": 14.9, "BEB on G₀W₀'s levels": 16.9}], "agreement": {"BEB on G₀W₀'s levels against BEB on Hartree–Fock's levels": {"on_each_member's_sign": {"agree": 3, "disagree": 0}, "on_each_pair's_order": {"agree": 3, "disagree": 0}, "mean_difference": 2.7, "mean_absolute_difference_as_percent_of_the_mean_size": 15.0, "mean_absolute_difference_in_changes_between_members_as_percent_of_their_mean_size": 22.7}}}, {"quantity": "the mean static electronic polarisability, in Å³", "methods_and_checks": ["ωB97M-V without its VV10 term, in PySCF, with all electrons in x2c-TZVPPall and diffuse functions. The polarisability is the electronic part alone, from the dipole in small static fields. The check that follows covers only the members that are marked as within it. On 16 measured polarisabilities (of hydrides, halides, three metallocenes and OsO4), ωB97M-V is off by a mean of 0.31 Å³ (3.6%), which passes the limit of 6% that was set beforehand, as do its trends."], "members": [{"member": "Ru(allyl)2", "note": "The triplet of Ru(allyl)2 lies too close to its singlet to be sure of its spin.", "ωB97M-V": 16.3}, {"member": "Ru(allyl)I", "ωB97M-V": 16.8}, {"member": "RuI2", "ωB97M-V": 17.8}]}]}